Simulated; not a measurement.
{"formula": "C15H18N4O2", "space_group": "P-1", "property": "Bader charges", "method": {"name": "r²SCAN+rVV10, with Bader's analysis of the density", "program": "our DFT code", "known_error": "In our tests on over 100 crystals, our DFT code's and VASP's mean charges of an element differed by 0.01 e in the median, and by about 0.3 e at most, in perchlorates, where our DFT code's match a calculation with all the electrons."}, "notes": ["Sites are numbered by element in the order of the structure's list, and are given only where an element's atoms differ by 0.05 e or more.", "A Bader charge is not an oxidation state: in a salt it's usually smaller, and in an alloy it also counts how the atoms share the space.", "Our own script averages the atoms' charges, and gives any maximum of the density on a bond between two like atoms of a non-metal or metalloid to those atoms.", "The remaining notes are on the crystal's structure and ground state.", "In a crystal of molecules, the gap in r²SCAN+rVV10 was typically 35 to 45% narrower than by G₀W₀ in our tests."], "values": {"mean_charges_e": {"C": 0.32, "H": 0.17, "O": -1.27, "N": -1.31}, "charges_of_unlike_sites_e": {"C1": -0.01, "C2": 0.34, "C3": 0.33, "C4": -0.05, "C5": 0.43, "C6": -0.02, "C7": 0.55, "C8": -0.04, "C9": 0.01, "C10": 1.03, "C11": 0.36, "C12": -0.01, "C13": 1.05, "C14": 0.43, "C15": 0.35, "H1": 0.05, "H2": 0.05, "H3": 0.08, "H4": 0.13, "H5": 0.08, "H6": 0.05, "H7": 0.05, "H8": 0.11, "H9": 0.15, "H10": 0.09, "H11": 0.03, "H12": 0.09, "H13": 0.65, "H14": 0.02, "H15": 0.12, "H16": 0.02, "H17": 0.63, "H18": 0.63}, "mean_basin_volumes_Å3": {"C": 9.9, "H": 5.5, "O": 17.4, "N": 13.6}}, "structure": {"cell": {"a": 8.602, "b": 9.515, "c": 10.231, "alpha": 105.4, "beta": 104.39, "gamma": 113.3}, "sites": [["C", "2i", 0.0067, 0.2563, 0.3647], ["C", "2i", 0.0015, 0.89, 0.6015], ["C", "2i", 0.006, 0.0511, 0.8442], ["C", "2i", 0.0517, 0.5277, 0.2935], ["C", "2i", 0.1012, 0.8838, 0.1194], ["C", "2i", 0.1099, 0.6259, 0.791], ["C", "2i", 0.1356, 0.7631, 0.7544], ["C", "2i", 0.164, 0.4125, 0.4487], ["C", "2i", 0.1898, 0.5509, 0.4158], ["C", "2i", 0.2085, 0.9941, 0.3569], ["C", "2i", 0.2575, 0.6434, 0.92], ["C", "2i", 0.3642, 0.7151, 0.5062], ["C", "2i", 0.3552, 0.4318, 0.836], ["C", "2i", 0.4033, 0.4225, 0.195], ["C", "2i", 0.4677, 0.3168, 0.1457], ["H", "2i", 0.0705, 0.6322, 0.2625], ["H", "2i", 0.0893, 0.1551, 0.5136], ["H", "2i", 0.0888, 0.8181, 0.0104], ["H", "2i", 0.1226, 0.0477, 0.9097], ["H", "2i", 0.1411, 0.9774, 0.6193], ["H", "2i", 0.1961, 0.5665, 0.9751], ["H", "2i", 0.2722, 0.4254, 0.5411], ["H", "2i", 0.2462, 0.3331, 0.8457], ["H", "2i", 0.2898, 0.0376, 0.4732], ["H", "2i", 0.2847, 0.3953, 0.2229], ["H", "2i", 0.3766, 0.7693, 0.6192], ["H", "2i", 0.3439, 0.7729, 1.0009], ["H", "2i", 0.3374, 0.9843, 0.7893], ["H", "2i", 0.3717, 0.8055, 0.4579], ["H", "2i", 0.4214, 0.1865, 0.1236], ["H", "2i", 0.4843, 0.6984, 0.5142], ["H", "2i", 0.5261, 0.7758, 0.2513], ["H", "2i", 0.5635, 0.1051, 0.7322], ["O", "2i", 0.2941, 0.9104, 0.8413], ["O", "2i", 0.4451, 0.1053, 0.7188], ["N", "2i", 0.0639, 0.0184, 0.3077], ["N", "2i", 0.2351, 0.9129, 0.2456], ["N", "2i", 0.3791, 0.5883, 0.8739], ["N", "2i", 0.4848, 0.4204, 0.7939]], "relaxed_in": "r²SCAN+rVV10", "starting_structure": "a measured one from the Crystallography Open Database"}, "ground_state": {"method": "r²SCAN+rVV10", "program": "our DFT code", "energy_above_hull_meV_per_atom": 174, "magnetic_order": "none"}, "notes_on_the_results": {"notes": ["The remaining notes are on the crystal's structure and ground state.", "Its volume ends 7% smaller than in the measured structure from which it began. The calculation leaves out thermal and zero-point expansion."]}, "run_times": {"this_property": ["Our DFT code, r²SCAN+rVV10 single point with Bader charges (78 atoms, 64 k-points): 47 s on 16 vCPUs (Intel Xeon)."]}}